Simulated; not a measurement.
{"formula": "Ca2Ge7O16", "space_group": "P-4b2", "property": "point defect", "of": {"defect": "N on O's site", "site": ["O", "8i", 0.0678, 0.8598, 0.3387]}, "method": {"name": "HSE06 supercell at one k-point, with the atoms relaxed from where r²SCAN left them after a search in PBEsol, and corrected for its size, with r²SCAN's changes of energy in a larger supercell of 200 atoms", "program": "VASP 6.6.1, with our DFT code for the band gap and the permittivities, and pydefect 0.10.1 for the correction", "known_error": "Only two deep acceptors' levels were checked, which were 0.06 and 0.13 eV deeper than measured; those tests had no larger supercell and no relaxation in the hybrid."}, "notes": ["The remaining notes are on the crystal's structure and ground state.", "The gap in r²SCAN is typically 20 to 30% too narrow, by our tests."], "caution": "Some of these results are doubtful; see the notes after them.", "values": {"host_band_gap_eV": 5.1, "stable_charges": null, "transition_levels": [{"charges": "+3/0", "above_valence_band_eV": null, "below_conduction_band_eV": null}, {"charges": "0/-1", "above_valence_band_eV": 2.61, "below_conduction_band_eV": 2.5}], "capture_of_a_carrier": {"charge_before": -1, "captures": "hole", "zero_phonon_line_eV": 2.61, "relaxation_energy_eV": 1.26, "mean_phonon_energy_meV": 65, "huang_rhys_factor": 19.4, "classical_barrier_to_nonradiative_capture_eV": 0.36, "emission_peak_if_radiative_eV": 1.35, "emission_width_at_300_K_eV": 0.73}}, "structure": {"cell": {"a": 11.372, "c": 4.651}, "sites": [["Ca", "4g", 0.1648, 0.6648, 0], ["Ge", "2d", 0, 0.5, 0.5], ["Ge", "4g", 0.3664, 0.8664, 0], ["Ge", "8i", 0.0666, 0.1875, 0.4904], ["O", "8i", 0.001, 0.3833, 0.2519], ["O", "8i", 0.0279, 0.2806, 0.7759], ["O", "8i", 0.0678, 0.8598, 0.3387], ["O", "8i", 0.1698, 0.2343, 0.2311]], "relaxed_in": "r²SCAN", "starting_structure": "a measured one from the Crystallography Open Database"}, "ground_state": {"method": "r²SCAN", "program": "our DFT code", "energy_above_hull_meV_per_atom": 2, "magnetic_order": "none"}, "notes_on_the_results": {"notes": ["Charges from +3 to −1 were calculated, in a supercell of 100 atoms whose images lie 9.3 Å apart. There, at one mean-value k-point, away from Γ, VASP relaxed 111 defect structures with PBEsol, and then, with r²SCAN, the best at each charge that the defect held. A relaxation stops, often at its first step in the second functional, once it is predicted to gain under 4 meV more in the first or 8 meV in the second, and that gain is counted. One that runs out of steps may have up to 50 meV left. The size correction (after Kumagai and Oba) uses a static permittivity of 9.4 to 9.6 by axis. Each of three sites of O had its own search through the charges. The numbers here are for the site O3, on which the defect costs least in r²SCAN, to within 0.05 eV, at a charge of 0. Of the four sites that O has, only three were calculated.", "VASP then relaxed the perfect cell and five of the defect's structures in HSE06, on the same lattice. The perfect cell's atoms moved by up to 0.02 Å, which gained 0.05 eV, and the defect's structures were given the same moves beforehand. The valence-band top is the perfect cell's highest level, moved by r²SCAN's step from its k-point to the true top. The gap of 5.10 eV is HSE06's by our DFT code on r²SCAN's structure, plus the 0.05 eV by which relaxing widened it at the cell's k-point.", "The study in r²SCAN has these doubts. The closed shell at a charge of +1 came out unstable beside a stable open one, from whose structure it wasn't started. So a lower form or spin of it may have been missed, and its energy and levels aren't settled. The hybrid started only from its structures, so a level beside a charge of +1 isn't settled here either.", "With r²SCAN, VASP also relaxed the states that are stable or nearly so in a larger supercell, of 200 atoms whose images lie 14.7 Å apart, and corrected them likewise. That changed their energies by −0.17 eV at +3, +0.02 eV at +2, +0.06 eV at +1, 0.00 eV at 0 and 0.00 eV at −1. HSE06 wasn't run in that cell, and its energies at those charges are given the same changes.", "As the Fermi level rises through the gap, the defect's charge seems to go from +3 to 0, then −1. (+3/0) isn't settled, and came out 1.52 eV above the valence-band top and 3.59 eV below the conduction-band bottom. It takes more than one electron at once (negative U), and there the charge +2 lies 0.17 eV higher and +1 lies 0.15 eV higher. (0/−1) lies 2.61 eV above the valence-band top and 2.50 eV below the conduction-band bottom.", "Counting from the valence-band top, the study from r²SCAN's energies, in HSE06's gap of 5.05 eV on r²SCAN's structure, has (+3/0) at 1.40 eV; (0/−1) at 2.61 eV. Not all of that study's levels are settled.", "At a charge of −1, it has 2 Ge at 1.77 Å and 1 Ca at 2.58 Å, where O had 2 Ge at 1.77 Å. At a charge of 0, with one unpaired electron and 87% of the atoms' spin on one N, it has 2 Ge at 1.86 Å and 1 Ca at 2.74 Å, where O had 2 Ge at 1.77 Å. At a charge of +3, it has 1 O at 1.20 Å, where O had 2 Ge at 1.77 Å (of which 2 Ge are now 1.97 to 2.21 Å away), and lies 0.3 Å off the site, and one O atom has moved 2.7 Å towards the defect's site.", "At a charge of +1 it can rearrange, but the best such structure that was found misses being stable by 0.15 eV where it comes nearest: it has 1 O at 1.50 Å and 2 Ge at 1.83 to 1.91 Å, where O had 2 Ge at 1.77 Å, and lies 0.9 Å off the site, and one O atom has moved 0.8 Å towards the defect's site.", "The defect's own relaxation in HSE06 gained 0.10 eV at +3, 0.04 eV at +2, 0.03 eV at +1, 0.01 eV at 0 and 0.01 eV at −1.", "At a charge of −1 the defect can capture a hole from the valence-band top, which frees 2.61 eV. The atoms then move, by 2.7 amu^½ Å in mass-weighted distance, and give 1.26 eV to phonons, so the emission peaks at 1.35 eV. Of that relaxation, 0.36 eV is the correction for the cell's size, mostly for the ions' polarisation beyond it. The motion and its forces are only those within the cell. By the forces that set off that motion, the phonons' mean energy is 65 meV, and so the Huang–Rhys factor is 19. That makes the band 0.67 eV wide at half its height in the cold, and 0.73 eV at 300 K. The two states' parabolas cross 0.36 eV up, which is the classical barrier to capture without light. Any error in HSE06's gap passes into these energies. Stiff modes rule the phonons' mean energy, so the Huang–Rhys factor is a lower bound. In our one test, HSE06 put the emission of C in GaN 0.6 eV too low.", "The levels on the other sites are only for information, and are from r²SCAN's energies in the first supercell, counted from HSE06's valence-band top. On O1 it costs 0.17 eV more in mid-gap, and has (+3/+2) at 1.31 eV; (+2/+1) at 1.34 eV; (+1/0) at 1.85 eV; (0/−1) at 2.45 eV. On O2 it costs 0.06 eV more in mid-gap, and has (+3/+2) at 0.37 eV; (+2/+1) at 1.73 eV; (+1/0) at 1.83 eV; (0/−1) at 2.84 eV.", "No charge more positive than +3 was calculated, though it may reach one, so a level may be missing. Only the nearest neighbours are listed, so longer bonds may be left out. An element's sites are numbered in the order in which the structure lists them.", "In r²SCAN another spin lay about as low at a charge of +3. The hybrid wasn't run with that spin, so such a charge may be more stable than it seems here.", "HSE06 often makes so wide a gap too narrow, by a few tenths of an eV or, in the widest, by over 2 eV, so levels may lie further from one edge or both than is given, and one just inside the true gap may be missed."]}, "run_times": {"this_property": ["Our DFT code, r²SCAN single point (50 atoms, 16 k-points): 20 s on 4 vCPUs (AMD EPYC).", "Our DFT code, HSE06 single point with band energies (50 atoms, 8 k-points, bands at 3 k-points): 2.9 min on 16 vCPUs (AMD EPYC).", "Our DFT code, r²SCAN single point with band energies (50 atoms, 32 k-points, bands at 4 k-points): 15 s on 16 vCPUs (AMD EPYC).", "Our DFT code, r²SCAN DFPT Γ-point phonons, permittivity and Born charges with their ground state (50 atoms, 16 k-points, further k-points of its own for the field's response): 3.5 min on 16 vCPUs (AMD EPYC).", "pydefect, finite-size charge corrections, 122 runs: 2 to 4 s each on 4 vCPUs, summing to 5.9 min.", "Its runs, timed or not, include those on the perfect crystal, and the semilocal search for the defect's structures."]}}